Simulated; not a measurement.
{"formula": "Bi2O2Te", "space_group": "I4/mmm", "property": "vacancy", "of": {"defect": "O vacancy", "charge": 0}, "method": {"name": "r²SCAN supercell, relaxed in a fixed cell", "program": "dft", "known_error": "In 25 pure metals the vacancy's energy was 0.3 eV from the measured one on average and up to 1.1 eV off, and O's in twelve oxides 0.8 eV and up to 1.9; no alloy or metallic compound was checked, and of magnetic compounds only two oxides, whose O vacancies were 0.3 and 0.9 eV too high."}, "notes": ["It is in a supercell of 60 atoms that repeats every 11.3 Å.", "In the compound the chemical potential of O is at most its element's, and wherever it is lower, the vacancy costs less by as much.", "Only the neutral defect was calculated, though in a crystal with a gap a charged one may cost less.", "The values leave out spin–orbit coupling.", "The remaining notes are on the crystal's structure and ground state.", "Without spin–orbit coupling, the gap in r²SCAN of a compound of Pb, Bi or Po can be far wider than the real one, as it is in PbTe and Bi₂Te₃.", "With spin–orbit coupling a gap in r²SCAN is usually too narrow, so it needn't be nearer the real one than the gap without."], "structure": {"cell": {"a": 3.989, "c": 12.79}, "sites": [["Bi", "4e", 0, 0, 0.3458], ["O", "4d", 0, 0.5, 0.25], ["Te", "2a", 0, 0, 0]], "relaxed_in": "r²SCAN", "starting_structure": "a calculated one from the Materials Project"}, "values": {"formation_energy_with_its_atom_put_in_its_element_eV": 3.38, "element_as": "O₂ molecules", "change_of_net_moment_muB": 0.0}, "ground_state": {"method": "r²SCAN", "program": "dft", "energy_above_hull_meV_per_atom": 0, "magnetic_order": "none"}, "notes_on_the_results": {"notes": ["With no atom moved, it would take 3.47 eV in a run without spin, and perhaps less with spin.", "Relaxing moves the nearest atoms: 4 Bi by 0.01 Å inwards on average.", "The crystal's gap in r²SCAN is 0.13 eV, and the vacancy leaves no level deep in it, and no free electrons or holes. Its filled levels lie in the valence band or near it, so any electrons that it frees have gone there.", "A learned potential (PET-OMat) gave DFT its first guess, and found no other low minimum by pushing the atoms around this vacancy."]}, "run_times": {"this_property": ["The learned potential PET-OMat, relaxations of a supercell with a vacancy (59 atoms, 1 defect position): 31 s on 16 vCPUs (Intel Xeon).", "r²SCAN relaxation in a fixed cell, 2 runs (2×2×2 k-mesh): 71 s (60 atoms, 4 steps) and 1.8 min (59 atoms, 7 steps) on 16 vCPUs (AMD EPYC).", "r²SCAN single point, 3 runs (59 atoms): from 58 s to 80 s (both of those: 2×2×2 k-mesh, spin-polarised) on 16 vCPUs (AMD EPYC), summing to 3.4 min.", "r²SCAN single point, 3 runs: from 5 s (5 atoms, 96 k-points) to 2.4 min (59 atoms, 2×2×2 k-mesh) on 4 vCPUs (AMD EPYC), summing to 2.7 min.", "Together these used 2.0 vCPU-hours.", "Its runs, timed or not, include those on the perfect crystal, but not any shared ones behind its element's energy."]}}